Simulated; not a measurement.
{"formula": "C9H9N3O5", "space_group": "P2_1", "property": "spin–orbit splittings at the band edges", "method": {"name": "r²SCAN with spin–orbit coupling", "program": "dft", "known_error": "In our tests on 11 semiconductors with no atom heavier than tellurium, r²SCAN's split-off energies were typically 5% under the measured ones (in Carrier and Wei, arXiv:cond-mat/0403409), while its gaps are usually too narrow, and its spin splittings have had only one test against measurement (Sakano et al., arXiv:1205.3005)."}, "notes": ["The bands, and so the gap, were made self-consistent with spin–orbit coupling, with no atom moved.", "Coordinates of k are in the reciprocal axes of the conventional cell.", "The remaining notes are on the crystal's structure and ground state.", "In a crystal of molecules, the gap in r²SCAN+rVV10 was typically 35 to 45% narrower than by G₀W₀ in our tests."], "structure": {"cell": {"a": 4.874, "b": 11.715, "c": 8.39, "beta": 99.42}, "sites": [["C", "2a", 0.0112, 0, 0.2105], ["C", "2a", 0.0574, 0.682, 0.2585], ["C", "2a", 0.0707, 0.1926, 0.3041], ["C", "2a", 0.0815, 0.2958, 0.7738], ["C", "2a", 0.1592, 0.0789, 0.3195], ["C", "2a", 0.1625, 0.7293, 0.801], ["C", "2a", 0.2168, 0.5386, 0.8999], ["C", "2a", 0.3096, 0.6508, 0.9032], ["C", "2a", 0.3841, 0.0366, 0.4487], ["H", "2a", 0.0564, 0.6593, 0.3848], ["H", "2a", 0.0616, 0.1171, 0.8161], ["H", "2a", 0.2212, 0.8182, 0.8043], ["H", "2a", 0.2729, 0.6835, 0.2394], ["H", "2a", 0.3016, 0.8689, 0.2435], ["H", "2a", 0.3376, 0.9504, 0.4841], ["H", "2a", 0.4087, 0.0912, 0.5547], ["H", "2a", 0.4146, 0.534, 0.5927], ["H", "2a", 0.4873, 0.6768, 0.9905], ["O", "2a", 0.094, 0.3661, 0.4351], ["O", "2a", 0.2278, 0.3976, 0.0937], ["O", "2a", 0.3359, 0.3072, 0.7918], ["O", "2a", 0.386, 0.9805, 0.9338], ["O", "2a", 0.475, 0.2689, 0.4466], ["N", "2a", 0.0939, 0.8856, 0.2215], ["N", "2a", 0.2246, 0.282, 0.4034], ["N", "2a", 0.3629, 0.4653, 0.0276]], "relaxed_in": "r²SCAN+rVV10", "starting_structure": "a measured one from the Crystallography Open Database"}, "values": {"r²SCAN_gap_without_the_coupling_eV": 2.36, "r²SCAN_gap_with_the_coupling_eV": 2.36, "valence_top_at": "zone-boundary point k = (0.5, 0, 0)", "conduction_bottom_at": "near k = (0.46, 0, −0.5)", "valence_spin_splitting_meV": 0, "valence_spin_splitting_coefficient_α_eV_Å": "under 0.05", "conduction_spin_splitting_meV": 0, "conduction_spin_splitting_coefficient_α_eV_Å": "under 0.05"}, "ground_state": {"method": "r²SCAN+rVV10", "program": "dft", "energy_above_hull_meV_per_atom": 440, "magnetic_order": "none"}, "notes_on_the_results": {"notes": ["Without the coupling, neither edge is a threefold level that lies clear of the other bands, so no split-off energy is given.", "Spins at the valence edge: the band's two branches lie within 1 meV of each other. Near the zone-boundary point k = (0.5, 0, 0) they have no splitting that is linear in k, or one with a coefficient under 0.05 eV Å.", "Spins at the conduction edge: the band's two branches lie within 1 meV of each other. Near the zone-boundary point k = (0.5, 0, −0.5) they have no splitting that is linear in k, or one with a coefficient under 0.05 eV Å.", "The remaining notes are on the crystal's structure and ground state.", "Its volume ends 6% smaller than in the measured structure from which it began. The calculation leaves out thermal and zero-point expansion."]}, "run_times": {"this_property": ["r²SCAN single point, 2 runs (52 atoms): 10 s (20 k-points) and 29 s (108 k-points) on 16 vCPUs (Intel Xeon).", "r²SCAN single point with band energies, 2 runs (52 atoms, 20 k-points): 23 s (bands at 47 k-points) and 36 s (bands at 80 k-points) on 16 vCPUs (Intel Xeon).", "r²SCAN+SOC single point with band energies (52 atoms, 20 k-points, with a search for the band edges over many further k-points): 4.1 min on 16 vCPUs (Intel Xeon).", "Together these used 91 vCPU-minutes."]}}